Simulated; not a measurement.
{"formula": "NaYNiH6", "space_group": "F-43m", "property": "plasma frequency and Fermi velocity", "method": {"name": "r²SCAN", "program": "The DFT code and BoltzTraP2 26.3.1", "known_error": "In our tests on 28 metals, its plasma frequencies missed the measured ones by 13% in the median and were mostly too high, most of all in the magnets Fe and FeSn, at 1.7 and 2.6 times the measured."}, "notes": ["BoltzTraP2 interpolated the bands from 320 irreducible k-points. The sums over the Fermi surface are at 300 K, without spin–orbit coupling, averaged over magnetic domains. The plasma frequency is Drude's, unscreened. All electrons are taken to have one mean free path λ, which isn't calculated. Correlations that make electrons heavier are left out.", "These are the figures of the magnetic order that is given, and can change much with that order."], "caution": "Some of these results are doubtful; see the notes after them.", "values": {"plasma_frequency_eV": 1.09, "rms_fermi_velocity_1e5_m_per_s": 2.87, "resistivity_times_mean_free_path_1e-16_ohm_m2": 141}, "structure": {"cell": {"a": 6.82}, "sites": [["Na", "4a", 0, 0, 0], ["Y", "4b", 0.5, 0.5, 0.5], ["Ni", "4c", 0.25, 0.25, 0.25], ["H", "24g", 0.0112, 0.25, 0.25]], "relaxed_in": "r²SCAN", "starting_structure": "a calculated one, made by putting other elements into a structure from the Materials Project or the Crystallography Open Database and relaxing it with the learned potential PET-OMat"}, "ground_state": {"method": "r²SCAN", "program": "dft", "energy_above_hull_meV_per_atom": 51, "magnetic_order": "antiferromagnetic"}, "notes_on_the_results": {"notes": ["On their own k-mesh, these sums have 0.049 states per eV and atom at the Fermi level.", "In this method it has few carriers, whose number rests on a slight overlap of the bands, so these figures are only rough.", "The remaining notes are on the crystal's structure and ground state.", "Only some starts reach its moments, and DFT often gives such a metal moments that the real one lacks, so this one's may not be real.", "In its magnetic order, a distortion strains the crystal by up to 1.2% and shifts atoms by up to 0.01 Å, which is averaged out in the structure that is given."]}, "run_times": {"this_property": ["r²SCAN single point with band energies, 5 runs (18 atoms, 500 k-points, spin-polarised): from 35 s to 42 s (both of those: bands at 320 k-points) on 16 vCPUs (Intel Xeon), summing to 3.2 min.", "BoltzTraP2, band interpolation and Boltzmann transport, 3 runs (18 atoms, 6 bands): from 3 s (60 irreducible k-points) to 3 s (320 irreducible k-points) on 4 vCPUs (Intel Xeon), summing to 9 s.", "Together these used 51 vCPU-minutes."]}}